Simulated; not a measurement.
{"formula": "K4GeO4", "space_group": "P-1", "property": "Bader charges", "method": {"name": "r²SCAN, with Bader's analysis of the density", "program": "our DFT code", "known_error": "In our tests on over 100 crystals, our DFT code's and VASP's mean charges of an element differed by 0.01 e in the median, and by about 0.3 e at most, in perchlorates, where our DFT code's match a calculation with all the electrons."}, "notes": ["A Bader charge is not an oxidation state: in a salt it's usually smaller, and in an alloy it also counts how the atoms share the space.", "Our own script averages the atoms' charges, and gives any maximum of the density on a bond between two like atoms of a non-metal or metalloid to those atoms.", "The remaining notes are on the crystal's structure and ground state.", "The gap in r²SCAN is typically 20 to 30% too narrow, by our tests."], "values": {"mean_charges_e": {"K": 0.83, "Ge": 2.33, "O": -1.41}, "mean_basin_volumes_Å3": {"K": 20.0, "Ge": 8.6, "O": 18.7}}, "structure": {"cell": {"a": 6.319, "b": 6.419, "c": 9.308, "alpha": 72.42, "beta": 80.19, "gamma": 66.5}, "sites": [["K", "2i", 0.2175, 0.4641, 0.1254], ["K", "2i", 0.2466, 0.2701, 0.5367], ["K", "2i", 0.2504, 0.9177, 0.3474], ["K", "2i", 0.2803, 0.0023, 0.9428], ["Ge", "2i", 0.2626, 0.6579, 0.7487], ["O", "2i", 0.0435, 0.7926, 0.8767], ["O", "2i", 0.1105, 0.6693, 0.6015], ["O", "2i", 0.4337, 0.3634, 0.8398], ["O", "2i", 0.4415, 0.8268, 0.6849]], "relaxed_in": "r²SCAN", "starting_structure": "a measured one from the Crystallography Open Database"}, "ground_state": {"method": "r²SCAN", "program": "our DFT code", "energy_above_hull_meV_per_atom": 0, "magnetic_order": "none"}, "run_times": {"this_property": ["Our DFT code, r²SCAN single point with Bader charges (18 atoms, 140 k-points): 14 s on 16 vCPUs (AMD EPYC)."]}}